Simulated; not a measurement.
{"formula": "Ti9C2O4", "space_group": "P-3c1", "property": "relaxed structure and formation energy", "method": {"name": "r²SCAN", "program": "dft", "known_error": "On compounds other than oxides and halides in our tests, it missed measured formation enthalpies by 0.06 eV per atom and volumes by 1.6% on average. Its competing phases and elements may have used any of our builds. Put on one zero, their energies agreed within 0.13 meV per atom in nine of ten, but about one magnetic run in fifty ended in another state."}, "notes": ["A learned potential took the relaxation's first steps, and DFT finished it. No distortion of lower symmetry was looked for, except any that an order of spins or orbitals brings, so the crystal may be unstable against one.", "The hull is built from a list of measured and predicted phases of these elements, in the same method. Most of those were relaxed by a learned potential and then loosely by DFT, which in a few left the potential's cell as it was.", "In our tests the cohesive energies of 22 transition metals missed by 0.4 eV per atom on average, and a compound carries its elements' errors in proportion.", "The states at the Fermi level are averaged over about 0.1 eV.", "A label such as Ti1 counts that element's sites, in the structure's order.", "The formation energy is relative to ω-Ti (lower in r²SCAN than its usual form), graphite and O₂ molecules.", "Our list of phases has no other structure of this formula, so none was compared."], "values": {"formation_energy_eV_per_atom": -1.809, "energy_above_hull_meV_per_atom": 66, "cohesive_energy_eV_per_atom": 6.39, "band_gap_eV": 0.0, "states_at_fermi_level_per_eV_per_atom": 0.45, "unenhanced_sommerfeld_coefficient_mJ_per_K2_per_mol_of_atoms": 1.05, "density_g_per_cm3": 5.06, "volume_Å3_per_atom": 11.35, "magnetic_order": "none", "dimensions_of_bonding": 3, "is_polar": false, "nearest_neighbours_Å": {"Ti–C": 2.07, "Ti–O": 2.09}, "neighbours": {"Ti1": "2 O at 2.10 Å, 2 C at 2.13 Å and 12 Ti at 2.93 to 3.05 Å", "Ti2": "1 C at 2.07 Å, 3 O (1 at 2.09, 1 at 2.12 and 1 at 2.15 Å) and 12 Ti at 2.94 to 3.03 Å", "C": "6 Ti (3 at 2.07 and 3 at 2.13 Å)", "O1": "6 Ti (3 at 2.10 and 3 at 2.12 Å)", "O2": "6 Ti (3 at 2.09 and 3 at 2.15 Å)"}, "lowest_mixture_of_other_formulas": [{"formula": "Ti6C3O2", "space_group": "C2/m", "share_of_atoms": 0.489, "formation_energy_eV_per_atom": -1.682, "structure_is_from": "Alexandria"}, {"formula": "Ti2O", "space_group": "Pnnm", "share_of_atoms": 0.467, "formation_energy_eV_per_atom": -1.986, "structure_is_by_analogy": true}, {"formula": "TiO", "space_group": "P-62m", "share_of_atoms": 0.044, "formation_energy_eV_per_atom": -2.804, "structure_is_from": "the Materials Project"}], "energy_above_that_mixture_meV_per_atom": 66}, "structure": {"cell": {"a": 5.211, "c": 14.481}, "sites": [["Ti", "6f", 0.3242, 0, 0.25], ["Ti", "12g", 0.0047, 0.338, 0.5841], ["C", "4c", 0, 0, 0.1601], ["O", "4d", "1/3", "2/3", 0.1708], ["O", "4d", "1/3", "2/3", 0.4944]], "relaxed_in": "r²SCAN", "before_relaxation": {"source": "a calculated one from the Alexandria database", "space_group": "P-3c1", "cell": {"a": 5.241, "c": 14.548}, "sites": [["Ti", "6f", 0.3235, 0, 0.25], ["Ti", "12g", 0.0052, 0.3378, 0.5843], ["C", "4c", 0, 0, 0.1601], ["O", "4d", "1/3", "2/3", 0.1712], ["O", "4d", "1/3", "2/3", 0.4938]]}}, "notes_on_the_results": {"notes": ["Through its 2 C and 2 O, Ti1 shares edges with 4 Ti, and corners with 12 Ti (Ti–C/O–Ti 90 to 177°). Through its 1 C and 3 O, Ti2 shares edges with 4 Ti, and corners with 12 Ti (Ti–C/O–Ti 90 to 177°).", "No lower state came from starting with parallel spins."]}, "run_times": {"relaxation_and_ground_state": ["The learned potential PET-MAD, first guess at the structure, which DFT may not use (30 atoms): 14 s on 4 vCPUs (Intel Xeon).", "r²SCAN single point, 5 runs (30 atoms): from 18 s (36 k-points, spin-polarised) to 39 s (400 k-points) on 4 vCPUs, summing to 2.2 min.", "r²SCAN relaxation (30 atoms, 144 k-points, 5 steps): 38 s on 4 vCPUs (Intel Xeon 6975P-C).", "r²SCAN single point with band energies (30 atoms, 144 k-points, bands at 122 k-points): 3 s on one H100 GPU.", "Together these used 12 vCPU-minutes and 3 s of an H100."]}}